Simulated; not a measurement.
{"formula": "NbNi14Cu", "space_group": "P4/mmm", "property": "orbital make-up of the electronic states", "method": {"name": "r²SCAN, with Löwdin's projections of the states", "program": "our DFT code", "known_error": "In our tests on 61 crystals, our DFT code and VASP agreed within 0.05 eV on a centre and 1 point on a share nine times in ten, but another choice of orbitals often changes a share by 10 to 60% of itself, and typically moves a centre by 0.1 eV, or by 0.3 for an early metal's d and 0.7 for a metal's p."}, "notes": ["Our DFT code projects the states on free atoms' orbitals, made orthogonal by Löwdin's method, and our own script averages over energy, so counts and shares are approximate.", "A shell's centre is the mean energy of the middle 80% of its filled states, over all its element's atoms, and its marks are the means around their 10% and 90% points. Its count includes its share of the bonds, so a formally empty shell has one too.", "Energies are from the Fermi level, and states are counted down to −12 eV, or −17 for Nb 4d. A shell may have gaps between its marks, so its centre is a mean and needn't be a level. Weight in a distant band can pull a mark far out, and the centre too.", "Densities of states are of both spins, and are converged to about 5%, except beside narrow peaks and in dips. Those at the Fermi level are averaged over about 0.1 eV, so beside a steep edge they take in its tail.", "The rest of the states lies in shells that aren't named, such as most elements' outer s, or in no orbital, as between the atoms. Most metals' empty p shells aren't projected on, so their neighbours' counts and shares take in part of that weight.", "The remaining notes are on the crystal's structure and ground state.", "r²SCAN can give a metal moments that are too large, or that the real one lacks, and can choose the wrong order."], "caution": "The crystal's structure or ground state is in some doubt; see the notes after the results.", "values": {"filled_shells": {"Nb 4d": {"electrons_per_atom": 4.5, "centre_eV": -3.59, "lower_mark_eV": -5.4, "upper_mark_eV": -1.0}, "Ni 3d": {"electrons_per_atom": 8.8, "centre_eV": -2.19, "lower_mark_eV": -4.2, "upper_mark_eV": -0.7}, "Cu 3d": {"electrons_per_atom": 9.7, "centre_eV": -2.82, "lower_mark_eV": -4.3, "upper_mark_eV": -1.1}}, "states_at_the_fermi_level_per_eV_per_atom": 1.11, "mean_states_per_eV_per_atom_in_ranges_from_the_fermi_level": {"−1.5 to 0 eV": 1.87, "−0.3 to 0 eV": 1.11, "0 to 0.3 eV": 1.06, "0 to 1.5 eV": 0.67}, "shares_at_the_fermi_level_percent": {"Ni 3d": 87, "Nb 4d": 3, "Cu 3d": 2, "the rest": 8}, "states_at_the_fermi_level_per_eV_per_atom_of_its_element": {"Nb 4d": 0.57, "Ni 3d": 1.11, "Cu 3d": 0.28}}, "structure": {"cell": {"a": 4.994, "c": 7.041}, "sites": [["Nb", "1a", 0, 0, 0], ["Ni", "1b", 0, 0, 0.5], ["Ni", "1d", 0.5, 0.5, 0.5], ["Ni", "2e", 0, 0.5, 0.5], ["Ni", "2f", 0, 0.5, 0], ["Ni", "8r", 0.2526, 0.2526, 0.257], ["Cu", "1c", 0.5, 0.5, 0]], "relaxed_in": "r²SCAN", "starting_structure": "a calculated one from the Alexandria database"}, "ground_state": {"method": "r²SCAN", "program": "our DFT code", "energy_above_hull_meV_per_atom": 56, "magnetic_order": "ferromagnetic", "kind_of_order_is_decided_in_this_method": false}, "notes_on_the_results": {"notes": ["Within 1.5 eV of the Fermi level the density of states, per eV and atom and averaged over about 0.1 eV, is highest (2.82) at −0.95 eV. Within 1.5 eV of the Fermi level it is lowest (0.45) at +0.75 eV.", "The remaining notes are on the crystal's structure and ground state.", "The magnetic order is undecided, since the lowest states are too close to rank with confidence."]}, "run_times": {"this_property": ["Our DFT code, r²SCAN single point with density of states (16 atoms, 245 k-points, 1,690-point k-mesh for the density of states, spin-polarised): 96 s on 16 vCPUs (Intel Xeon)."]}}